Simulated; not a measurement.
{"formula": "Li4Fe3AlO8", "space_group": "R-3m", "property": "relaxed structure and formation energy", "method": {"name": "r²SCAN+U (U = 2.5 eV on Fe)", "program": "dft", "known_error": "On oxides and halides with a U in our tests, it missed measured formation enthalpies by 0.03 eV per atom and volumes by 1% on average. Its competing phases and elements may have used any of our builds. Put on one zero, their energies agreed within 0.13 meV per atom in nine of ten, but about one magnetic run in fifty ended in another state."}, "notes": ["A learned potential took the relaxation's first steps, and DFT finished it. No distortion of lower symmetry was looked for, except any that an order of spins or orbitals brings, so the crystal may be unstable against one.", "The hull is built from a list of measured and predicted phases of these elements, in the same method. Most of those were relaxed by a learned potential and then loosely by DFT, which in a few left the potential's cell as it was.", "The energies of the metals with a U, and of O₂, F₂ and Cl₂, each have a shift that is fitted to measured formation enthalpies.", "A label such as Li1 counts that element's sites, in the structure's order.", "The formation energy is relative to bcc Li, Fe's fitted energy, fcc Al and O₂'s fitted energy.", "Our list of phases has no other structure of this formula, so none was compared.", "In our tests on oxides, the gap in r²SCAN with a U missed measured ones by 0.5 eV on average, and was about as often too wide as too narrow.", "r²SCAN+U can choose the wrong magnetic order, or give one to a crystal that really has none."], "structure": {"cell": {"a": 5.842, "c": 14.414}, "sites": [["Li", "3a", 0, 0, 0], ["Li", "9e", 0.5, 0, 0], ["Fe", "9d", 0.5, 0, 0.5], ["Al", "3b", 0, 0, 0.5], ["O", "6c", 0, 0, 0.2442], ["O", "18h", 0.1598, 0.8402, 0.5746]], "relaxed_in": "r²SCAN+U (U = 2.5 eV on Fe)", "before_relaxation": {"source": "a calculated one, made by putting other elements into a structure from the Materials Project or the Crystallography Open Database and relaxing it with the learned potential PET-OMat", "space_group": "R-3m", "cell": {"a": 5.886, "c": 14.599}, "sites": [["Li", "3a", 0, 0, 0], ["Li", "9e", 0.5, 0, 0], ["Fe", "9d", 0.5, 0, 0.5], ["Al", "3b", 0, 0, 0.5], ["O", "6c", 0, 0, 0.2436], ["O", "18h", 0.1599, 0.8401, 0.5746]]}}, "values": {"formation_energy_eV_per_atom": -2.188, "energy_above_hull_meV_per_atom": 34, "band_gap_eV": 1.97, "density_g_per_cm3": 4.1, "volume_Å3_per_atom": 8.88, "magnetic_order": "antiferromagnetic", "kind_of_order_is_decided_in_this_method": true, "net_moment_μB_per_formula_unit": 0.0, "dimensions_of_bonding": 3, "is_polar": false, "nearest_neighbours_Å": {"Al–O": 1.94, "Fe–O": 2.02, "Li–O": 2.12}, "neighbours": {"Li1": "6 O at 2.20 Å [LiO₆ octahedron]", "Li2": "6 O at 2.12 Å [LiO₆ octahedron, angles 83 to 97°]", "Fe": "6 O (2 at 2.02 and 4 at 2.03 Å) [FeO₆ octahedron, angles 83 to 97°]", "Al": "6 O at 1.94 Å [AlO₆ octahedron]", "O1": "3 Fe at 2.02 Å and 3 Li at 2.12 Å", "O2": "1 Al at 1.94 Å, 2 Fe at 2.03 Å and 3 Li (2 at 2.12 and 1 at 2.20 Å)"}, "shortest_distances_of_other_pairs_Å": {"Li–Li": 2.92, "Fe–Fe": 2.92, "Fe–Al": 2.92, "Li–Fe": 2.94, "Li–Al": 2.94}, "lowest_mixture_of_other_formulas": [{"formula": "LiFeO2", "space_group": "I4_1/amd", "share_of_atoms": 0.75, "formation_energy_eV_per_atom": -1.949, "structure_is_from": "the Materials Project"}, {"formula": "LiAlO2", "space_group": "R-3m", "share_of_atoms": 0.25, "formation_energy_eV_per_atom": -3.042, "structure_is_from": "the Materials Project"}], "energy_above_that_mixture_meV_per_atom": 34}, "notes_on_the_results": {"notes": ["Through its 6 O, Li1 shares edges with 6 Li and 6 Fe, and corners with 6 Al. Through its 6 O, Li2 shares edges with 6 Li, 4 Fe and 2 Al, and corners with 6 Fe. Through its 6 O, Fe shares edges with 6 Li, 4 Fe and 2 Al, and corners with 6 Li. Through its 6 O, Al shares edges with 6 Li and 6 Fe, and corners with 6 Li.", "Occupations of the d shells' natural orbitals, out of 1 for each spin, with U = 2.5 eV on Fe: Fe, majority 1.00 × 3, 0.99 × 2 and minority 0.28 × 2, 0.09 × 2, 0.08.", "Whether the band gap is direct is left open, since the calculated cell, of 32 atoms, is nearly 8 copies of a smaller one, whose bands it folds together."]}, "run_times": {"relaxation_and_ground_state": ["r²SCAN+U single point, 11 runs: from 6 s (16 atoms, 4×4×4 k-mesh, spin-polarised, light settings) to 26 s (16 atoms, 400 k-points, spin-polarised) on 4 vCPUs, summing to 3.1 min.", "r²SCAN+U single point, 2 runs (32 atoms, spin-polarised): 13 s (32 k-points, light settings) and 16 s (200 k-points) on 16 vCPUs (Intel Xeon).", "r²SCAN+U relaxation, 2 runs (16 atoms, 4×4×4 k-mesh, spin-polarised): 20 s (7 steps) and 24 s (6 steps) on 4 vCPUs (Intel Xeon).", "r²SCAN+U search for the lowest filling of the orbitals (16 atoms, 16 k-points, spin-polarised, light settings): 1.9 min on 4 vCPUs (Intel Xeon 6975P-C).", "r²SCAN+U single point with band energies, 2 runs (32 atoms, 200 k-points, spin-polarised): 53 s (bands at 3 k-points) and 86 s (bands at 39 k-points) on 4 vCPUs (Intel Xeon 6975P-C).", "Together these used 40 vCPU-minutes."]}}